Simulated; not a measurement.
{"formula": "Sr2MnTiO6", "space_group": "P4/mmm", "property": "Bader charges", "method": {"name": "r²SCAN+U (U = 1.7 eV on Mn and 1.4 eV on Ti), with Bader's analysis of the density", "program": "our DFT code", "known_error": "In our tests on over 100 crystals, our DFT code's and VASP's mean charges of an element differed by 0.01 e in the median, and by about 0.3 e at most, in perchlorates, where our DFT code's match a calculation with all the electrons."}, "notes": ["Sites are numbered by element in the order of the structure's list, and are given only where an element's atoms differ by 0.05 e or more.", "A Bader charge is not an oxidation state: in a salt it's usually smaller, and in an alloy it also counts how the atoms share the space.", "Our own script averages the atoms' charges, and gives any maximum of the density on a bond between two like atoms of a non-metal or metalloid to those atoms.", "The remaining notes are on the crystal's structure and ground state.", "In our tests on oxides, the gap in r²SCAN with a U missed measured ones by 0.5 eV on average, and was about as often too wide as too narrow.", "r²SCAN+U can choose the wrong magnetic order, or give one to a crystal that really has none."], "values": {"mean_charges_e": {"Sr": 1.63, "Mn": 2.03, "Ti": 2.36, "O": -1.27}, "charges_of_unlike_sites_e": {"O1": -1.23, "O2": -1.33, "O3": -1.27}, "mean_basin_volumes_Å3": {"Sr": 15.0, "Mn": 6.5, "Ti": 6.6, "O": 11.9}}, "structure": {"cell": {"a": 5.441, "c": 3.863}, "sites": [["Sr", "2e", 0, 0.5, 0.5], ["Mn", "1a", 0, 0, 0], ["Ti", "1c", 0.5, 0.5, 0], ["O", "1b", 0, 0, 0.5], ["O", "1d", 0.5, 0.5, 0.5], ["O", "4j", 0.2461, 0.2461, 0]], "relaxed_in": "r²SCAN+U (U = 1.7 eV on Mn and 1.4 eV on Ti)", "starting_structure": "a calculated one from the Materials Project"}, "ground_state": {"method": "r²SCAN+U", "program": "our DFT code", "energy_above_hull_meV_per_atom": 10, "magnetic_order": "antiferromagnetic"}, "notes_on_the_results": {"notes": ["The remaining notes are on the crystal's structure and ground state.", "The crystal lies 10 meV per atom above another structure of this formula, one from the Materials Project in space group Fm-3m."]}, "run_times": {"this_property": ["Our DFT code, r²SCAN+U single point with Bader charges (20 atoms, 192 k-points, spin-polarised): 13 s on 16 vCPUs (AMD EPYC)."]}}